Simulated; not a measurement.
{"subject": "Diffusion of one Cu adatom on W(110) with Bi in a quarter of its top layer", "series": ["Adatoms on W(110) with Bi in a quarter of its top layer, in which the adatom changes", "Cu adatoms on W(110), with a solute in a quarter of its top layer, in which the solute changes"], "substrate": "The cell has Bi₄W₆₀ and one adatom, in 10.95 × 10.95 Å at 109°, and is 22.2 Å high. It was cut from the bcc crystal (a = 3.162 Å in r²SCAN+rVV10), with close-packed rows along x, and its lowest 32 atoms are held. The added element's arrangement is a chosen model, p(2×2), and wasn't compared with others, such as mixed, clustered or misfitted ones. The clean slab was relaxed in each semilocal method, also from one random shake, which found nothing lower by over 0.02 eV. No other reconstruction was tried, whatever the real face does.", "method": {"r²SCAN+rVV10": "Plane-wave PAW in the DFT code, with a cutoff of 450 eV (the middle of a smooth one), 3 × 3 k-points centred on Γ, Gaussian smearing of 0.15 eV extrapolated to zero, and a dipole correction. Sites and saddles were run without spin, unless a test of each found a lower magnetic state. Each site and saddle is converged to 0.03 eV/Å on DFT's own forces, and each saddle's DFT curvature along its path is negative or nearly zero, unless a doubt says otherwise. Forces had an SCF tolerance of 1e-6 eV an atom, which is looser than the default. Each energy had the default, and the program's search for lower electronic states.", "PBEsol": "Converged in the same way at its own lattice constant (-0.2%), with a cutoff of 420 eV. Its points began at r²SCAN+rVV10's, and it had no search of its own for other sites or paths.", "RPBE": "Converged in the same way at its own lattice constant (+1.1%), with a cutoff of 420 eV. Its points began at r²SCAN+rVV10's, and it had no search of its own for other sites or paths.", "search": "The learned potential PET-MAD-S v1.6.0, corrected to this case's 35 r²SCAN+rVV10 points, proposed the structures. From 14 unlike places it found 1 site and traced 3 paths between sites, and 2 exchanges with one surface atom, of which DFT followed the lowest if it came within about 0.6 eV of the hops. Every energy here is DFT's, but which sites a saddle joins, and the stability of each point in other directions, rest on that corrected potential.", "left_out": "The energies have no zero-point or thermal part, and no spin–orbit coupling. The cell is neutral, and the surface has no defects but those named."}, "known_errors": ["No measurement on a strained, capped, alloyed or partly covered metal was compared. Against 87 measured barriers on flat faces, mostly of metals, r²SCAN+rVV10's median error is 26% (0.08 eV), more often too high than too low, which misses our mark of 20%. Between cases that share an adatom or a substrate and differ by over 0.1 eV, it has the right order in 169 of 186 pairs, with a mean error of 47% of the mean difference. The measurements have errors too, and those of different laboratories sometimes differ severalfold. On the 67 that all three have, the median errors are 25% in r²SCAN+rVV10, 26% in PBEsol and 19% in RPBE.", "Against 26 measured adsorption energies of metal atoms, nearly all on metals, r²SCAN+rVV10's median error is 26% (0.53 eV; always guessing the measured median gives 15%), and it binds too strongly in 21. That misses our mark of 10%.", "A harder search from other starts, begun on another potential, was made for 24 random cases of this sort. It changed none of 31 barriers by over 0.03 eV, and 2 more had a value in only one of the searches. Rearranged structures are only met by chance, and it met one over 0.1 eV below the usual search's lowest in 1 of those cases. In one its lowest site was 1.6 eV (20%) higher.", "In 15 random cases on flat metals, two more layers with a finer k-mesh and more vacuum changed barriers by a mean of 0.01 eV (2% of their mean size) and at most 0.03 eV, and adsorption energies by a mean of 0.04 eV (1% or less of their mean size) and at most 0.14 eV. In 1 case the larger cell gave no barrier. In one more the two cells' lowest sites were unlike structures, 2.8 eV apart.", "In 11 random cases on flat metals, a wider cell changed barriers by a mean of 0.01 eV (3% of their mean size) and at most 0.07 eV, and adsorption energies by a mean of 0.04 eV (1% of their mean size) and at most 0.11 eV. In one more the two cells' lowest sites were unlike structures, 1.1 eV apart."], "meanings": "An adsorption energy is from the clean slab and the free atom, and is negative where the atom binds. A barrier for hopping is the highest saddle on the lowest route that was found from the adatom's lowest site to a copy of it, less that site's energy. A structure counts as rearranged, and not as a site, if an atom of the slab has left its place, or if the adatom lies over 2 Å below where it would touch the slab from above (by covalent radii). In an exchange the adatom takes a surface atom's place, and that atom becomes the adatom. Its barrier also counts from the lowest site.", "doubts": ["Some of these results are doubtful; see the notes after them."], "energies_eV": {"barrier for hopping, in the easiest direction": {"r²SCAN+rVV10": 0.862, "PBEsol": 0.851, "RPBE": 0.698}, "barrier for exchange with a surface atom": {"r²SCAN+rVV10": 0.827, "PBEsol": 0.97, "RPBE": 0.795}, "adsorption energy": {"r²SCAN+rVV10": -3.457, "PBEsol": -3.476, "RPBE": -2.637}, "energy after an exchange, from the adatom's lowest site": {"r²SCAN+rVV10": -1.185}, "adsorption energy in the rearranged structure": {"r²SCAN+rVV10": -4.726}}, "agreement_between_methods": ["The barrier for hopping spans 0.164 eV among these 3 methods, or 20% of their mean size.", "The adsorption energy spans 0.839 eV among these 3 methods, or 26% of their mean size.", "Of the easiest hop and exchange, the easiest hop is lower in PBEsol and RPBE, while exchange is lower in r²SCAN+rVV10.", "They agree on the sign of each energy that more than one of them gives."], "rates_per_second": {"about": "At 25, 100, 250 and 400 °C, for crossing one copy of that saddle from the site that its barrier counts from, by transition-state theory with no tunnelling or recrossing. Every method takes r²SCAN+rVV10's prefactors, which treat the adatom alone, on a held slab, as a quantum harmonic oscillator. The prefactors haven't been checked against measurements, and an error of 0.1 eV in a barrier changes a rate 49-fold at 25 °C and 5.6-fold at 400 °C.", "hopping, in the easiest direction": {"prefactor": "6.6e12, 6.5e12, 6.5e12, 6.5e12 (from vibrations of 3.0, 3.2 and 5.4 THz at the site, and 1.4 and 5.5 THz across the saddle)", "r²SCAN+rVV10": "1.8e-2, 1.5e1, 3.2e4, 2.3e6", "PBEsol": "2.7e-2, 2.1e1, 4.1e4, 2.8e6", "RPBE": "1.0e1, 2.4e3, 1.2e6, 3.9e7", "fastest_over_slowest": "5.9e2, 1.6e2, 38, 17"}, "exchange with a surface atom": {"prefactor": "6.6e12, 6.5e12, 6.5e12, 6.5e12 (assumed to be that for hopping in the easiest direction, so these rates may be tenfold off or more)", "r²SCAN+rVV10": "6.9e-2, 4.4e1, 7.0e4, 4.2e6", "PBEsol": "2.6e-4, 5.2e-1, 2.9e3, 3.5e5", "RPBE": "2.4e-1, 1.2e2, 1.4e5, 7.2e6", "fastest_over_slowest": "9.1e2, 2.3e2, 49, 20"}}, "routes_in_r²SCAN+rVV10": {"barrier for hopping, in the easiest direction": "Routes of this height span the whole plane. On the corrected potential one of them has 2 moves, of 3.3 and 3.3 Å, and advances by (-3.7, -5.2) Å.", "barrier for exchange with a surface atom": "On the corrected potential the Bi atom that is pushed out ends 4.5 Å from where the adatom was."}, "sites_and_saddles_in_r²SCAN+rVV10": {"lowest site": {"place": "0.2 Å from a threefold site", "nearest_neighbours_A": "1 W at 2.57, 2 W at 2.58, 1 Bi at 2.86", "height_over_the_clean_slab's_outermost_atom_A": 0.76, "most_displaced_atom_of_the_slab": "Bi, by 0.15 Å", "adatom's_Bader_charge_e": -0.27, "adatom's_Hirshfeld_moment_muB": 0.0, "change_in_the_work_function_eV": -0.12, "atoms_around_the_adatom_A": "Cu 0.00 0.00 0.00; W -1.41 0.99 -1.91; W 1.42 1.05 -1.88; W -0.52 -1.69 -1.88; Bi 2.29 -1.61 -0.61; Bi -3.26 -1.60 -0.78; Bi 0.43 3.60 -0.78; W 0.47 -0.33 -4.02"}, "saddle of the hop": {"energy_over_the_lowest_site_eV": 0.862, "place": "the site atop an atom", "nearest_neighbours_A": "1 W at 2.42", "height_over_the_clean_slab's_outermost_atom_A": 1.26, "most_displaced_atom_of_the_slab": "Bi, by 0.09 Å", "adatom's_Bader_charge_e": -0.07, "adatom's_Hirshfeld_moment_muB": 0.0, "change_in_the_work_function_eV": -0.22, "adatom's_rough_share_of_the_motion_along_the_path": 0.98, "atoms_around_the_adatom_A": "Cu 0.00 0.00 0.00; W 0.00 0.00 -2.42; Bi 0.89 -2.57 -1.17; Bi -0.89 2.58 -1.17; W 2.72 0.01 -2.42; W -2.72 0.00 -2.42; W -1.82 -2.60 -2.42; W 1.82 2.60 -2.42"}, "saddle of the exchange": {"energy_over_the_lowest_site_eV": 0.827, "nearest_neighbours_A": "2 W at 2.50, 1 Bi at 2.62", "height_over_the_clean_slab's_outermost_atom_A": 0.28, "most_displaced_atom_of_the_slab": "Bi, by 1.59 Å, with its neighbours 1 Cu at 2.62, 2 W at 2.82 Å", "adatom's_Bader_charge_e": -0.21, "adatom's_Hirshfeld_moment_muB": 0.0, "change_in_the_work_function_eV": 0.06, "adatom's_rough_share_of_the_motion_along_the_path": 0.64, "atoms_around_the_adatom_A": "Cu 0.00 0.00 0.00; W 1.86 0.82 -1.46; W -0.16 -2.03 -1.46; Bi -2.07 1.46 0.67; W 2.59 -1.83 -1.42; W 0.76 -0.54 -3.54; W 0.80 3.28 -1.44; W -2.83 -1.85 -1.44; W -0.11 2.01 -3.51; W -1.93 -0.57 -3.52; W -1.89 3.36 -1.41; W -3.80 0.66 -1.41"}, "end of the exchange": {"energy_over_the_lowest_site_eV": -1.185, "nearest_neighbours_A": "2 W at 2.68, 1 Bi at 2.75, 2 W at 2.78, 2 W at 2.84, 1 W at 3.04, 1 W at 3.06, 2 W at 3.12", "height_over_the_clean_slab's_outermost_atom_A": -1.13, "most_displaced_atom_of_the_slab": "Bi, by 1.99 Å, with its neighbours 1 Cu at 2.75, 2 W at 2.81 Å", "adatom's_Bader_charge_e": -0.29, "adatom's_Hirshfeld_moment_muB": 0.0, "change_in_the_work_function_eV": 0.03, "atoms_around_the_adatom_A": "Cu 0.00 0.00 0.00; W 0.90 1.32 -2.15; W -0.94 -1.29 -2.15; Bi -1.39 0.98 2.16; W 0.91 -2.62 -0.04; W 2.78 0.02 -0.04; W -0.87 2.70 0.00; W -2.84 -0.08 0.00; W 1.77 -1.25 -2.13; W -1.79 1.27 -2.13; W 1.80 2.55 -0.04; W -1.80 -2.55 -0.04"}, "rearranged structure": {"energy_over_the_lowest_site_eV": -1.269, "nearest_neighbours_A": "1 W at 2.50, 1 Bi at 2.56, 2 W at 2.70, 1 W at 2.74, 2 W at 2.85, 1 W at 2.95, 1 W at 2.96, 1 W at 2.97", "height_over_the_clean_slab's_outermost_atom_A": -1.24, "most_displaced_atom_of_the_slab": "Bi, by 1.49 Å, with its neighbours 1 Cu at 2.56, 1 W at 2.92, 2 W at 3.00 Å", "adatom's_Bader_charge_e": -0.39, "adatom's_Hirshfeld_moment_muB": 0.0, "change_in_the_work_function_eV": 0.02, "atoms_around_the_adatom_A": "Cu 0.00 0.00 0.00; W -0.81 -1.15 -2.07; Bi 0.80 1.14 2.15; W 1.00 -2.51 0.08; W -2.70 0.11 0.08; W 1.06 1.50 -2.03; W 2.84 0.24 0.14; W -0.73 2.76 0.14; W 1.89 -1.07 -2.00; W -1.65 1.43 -2.00; W -1.72 -2.42 0.06; W 2.00 2.82 0.09"}}, "clean_surface": {"work_function_eV": {"r²SCAN+rVV10": 4.3, "PBEsol": 4.23, "RPBE": 4.03}}, "free_atom": {"moment_muB": {"r²SCAN+rVV10": 1.0, "PBEsol": 1.0, "RPBE": 1.0}}, "notes_on_the_results": {"doubts": ["The search met a structure in which the atom has gone beneath the surface, or displaced or reacted with its atoms, and which is 1.27 eV lower in r²SCAN+rVV10. So any barriers are those of a metastable adatom, and the barrier to that structure, which wasn't calculated, may be lower.", "At the saddle of the exchange an atom far from the adatom has moved by 0.4 Å, so its energy probably depends on the cell's size.", "At the end of the exchange an atom far from the adatom has moved by 0.4 Å, so its energy probably depends on the cell's size."]}, "run_times": ["r²SCAN+rVV10 relaxation of a bulk metal in the DFT code (1 atoms): 9 s on 8 vCPUs (AMD EPYC).", "r²SCAN+rVV10 relaxation of a clean slab (64 atoms): 387 s on 16 vCPUs (AMD EPYC).", "search for sites and paths on the learned potential PET-MAD-S v1.6.0 (65 atoms): 416 s on 8 vCPUs (AMD EPYC).", "r²SCAN+rVV10 single points that steer the search in the DFT code, 4 runs (65 atoms): 113 to 328 s each on 16 vCPUs (AMD EPYC, AMD EPYC 9R45, Intel Xeon).", "search for sites and paths on the learned potential PET-MAD-S v1.6.0, corrected to the DFT points so far, 3 runs (65 atoms): 270 to 607 s each on 8 vCPUs (AMD EPYC).", "r²SCAN+rVV10 points that settle a minimum, and its search for lower states, in the DFT code, 3 runs (65 atoms): 641 to 1,250 s each on 16 vCPUs (Intel Xeon).", "r²SCAN+rVV10 points that settle a saddle, and its search for lower states, in the DFT code, 2 runs (65 atoms): 793 to 1,303 s each on 16 vCPUs (AMD EPYC 9755, Intel Xeon).", "r²SCAN+rVV10 single point of a clean slab, with the search for lower states, in the DFT code (64 atoms): 433 s on 16 vCPUs (AMD EPYC).", "r²SCAN+rVV10 states of a free atom in the DFT code (1 atoms): 31 s on 8 vCPUs (AMD EPYC).", "r²SCAN+rVV10 single points for the adatom's vibrations in the DFT code, 2 runs (65 atoms): 243 to 374 s each on 16 vCPUs (Intel Xeon).", "PBEsol relaxation of a bulk metal in the DFT code (1 atoms): 8 s on 8 vCPUs (AMD EPYC).", "PBEsol relaxation of a clean slab, 2 runs (64 atoms): 39 to 393 s each on 16 vCPUs (Intel Xeon 6975P-C).", "PBEsol single point of a clean slab, with the search for lower states, in the DFT code (64 atoms): 290 s on 16 vCPUs (Intel Xeon 6975P-C).", "PBEsol states of a free atom in the DFT code (1 atoms): 11 s on 8 vCPUs (AMD EPYC).", "PBEsol points that settle a minimum, and its search for lower states, in the DFT code (65 atoms): 451 s on 16 vCPUs (Intel Xeon).", "PBEsol points that settle a saddle, and its search for lower states, in the DFT code, 2 runs (65 atoms): 451 to 590 s each on 16 vCPUs (AMD EPYC 9755).", "RPBE relaxation of a bulk metal in the DFT code (1 atoms): 7 s on 8 vCPUs (AMD EPYC).", "RPBE relaxation of a clean slab, 2 runs (64 atoms): 38 to 498 s each on 16 vCPUs (AMD EPYC 9755, Intel Xeon 6975P-C).", "RPBE single point of a clean slab, with the search for lower states, in the DFT code (64 atoms): 733 s on 16 vCPUs (Intel Xeon).", "RPBE states of a free atom in the DFT code (1 atoms): 11 s on 8 vCPUs (AMD EPYC).", "RPBE points that settle a minimum, and its search for lower states, in the DFT code (65 atoms): 514 s on 16 vCPUs (Intel Xeon 6975P-C).", "RPBE points that settle a saddle, and its search for lower states, in the DFT code, 2 runs (65 atoms): 449 to 451 s each on 16 vCPUs (Intel Xeon, Intel Xeon 6975P-C)."]}